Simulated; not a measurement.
{"formula": "Zr5RuSb2", "space_group": "I4/mcm", "property": "relaxed structure and formation energy", "method": {"name": "r²SCAN", "program": "dft", "known_error": "On compounds other than oxides and halides in our tests, it missed measured formation enthalpies by 0.06 eV per atom and volumes by 1.6% on average. Its competing phases and elements may have used any of our builds. Put on one zero, their energies agreed within 0.13 meV per atom in nine of ten, but about one magnetic run in fifty ended in another state."}, "notes": ["A learned potential took the relaxation's first steps, and DFT finished it. No distortion of lower symmetry was looked for, except any that an order of spins or orbitals brings, so the crystal may be unstable against one.", "The values with spin–orbit coupling rest on a further run, with no atom moved. All the others leave it out.", "The hull is built from a list of measured and predicted phases of these elements, in the same method. Most of those were relaxed by a learned potential and then loosely by DFT, which in a few left the potential's cell as it was.", "In our tests the cohesive energies of 22 transition metals missed by 0.4 eV per atom on average, and a compound carries its elements' errors in proportion.", "The states at the Fermi level are averaged over about 0.1 eV.", "A label such as Zr1 counts that element's sites, in the structure's order.", "The formation energy is relative to ω-Zr (lower in r²SCAN than its usual form), hcp Ru and rhombohedral Sb.", "Our list of phases has no other structure of this formula, so none was compared."], "values": {"formation_energy_eV_per_atom": -0.664, "energy_above_hull_meV_per_atom": 74, "cohesive_energy_eV_per_atom": 5.64, "band_gap_eV": 0.0, "states_at_fermi_level_per_eV_per_atom": 0.96, "unenhanced_sommerfeld_coefficient_mJ_per_K2_per_mol_of_atoms": 2.25, "density_g_per_cm3": 7.66, "volume_Å3_per_atom": 21.71, "magnetic_order": "none", "formation_energy_with_spin_orbit_eV_per_atom": -0.665, "band_gap_with_spin_orbit_eV": 0.0, "states_at_fermi_level_with_spin_orbit_per_eV_per_atom": 0.96, "dimensions_of_bonding": 3, "is_polar": false, "nearest_neighbours_Å": {"Zr–Ru": 2.8, "Zr–Zr": 2.82, "Zr–Sb": 2.92}, "neighbours": {"Zr1": "10 Zr (2 at 2.82 and 8 at 3.65 Å) and 4 Sb at 2.92 Å", "Zr2": "2 Ru at 2.80 Å, 4 Sb (1 at 2.97, 1 at 3.00 and 2 at 3.33 Å) and 9 Zr at 3.26 to 3.65 Å", "Ru": "8 Zr at 2.80 Å and 2 Ru at 2.82 Å", "Sb": "10 Zr at 2.92 to 3.33 Å"}, "shortest_distances_of_other_pairs_Å": {"Sb–Sb": 3.93}, "lowest_mixture_of_other_formulas": [{"formula": "Zr2Sb", "space_group": "I4/mmm", "share_of_atoms": 0.75, "formation_energy_eV_per_atom": -0.745, "structure_is_from": "the Materials Project"}, {"formula": "ZrRu", "space_group": "Pm-3m", "share_of_atoms": 0.25, "formation_energy_eV_per_atom": -0.72, "structure_is_from": "the Materials Project"}], "energy_above_that_mixture_meV_per_atom": 74}, "structure": {"cell": {"a": 11.089, "c": 5.649}, "sites": [["Zr", "4b", 0, 0.5, 0.25], ["Zr", "16k", 0.0732, 0.2055, 0], ["Ru", "4a", 0, 0, 0.25], ["Sb", "8h", 0.1628, 0.6628, 0]], "relaxed_in": "r²SCAN", "before_relaxation": {"source": "a calculated one, made by putting other elements into a structure from the Materials Project or the Crystallography Open Database and relaxing it with the learned potential PET-OMat", "space_group": "I4/mcm", "cell": {"a": 11.09, "c": 5.667}, "sites": [["Zr", "4b", 0, 0.5, 0.25], ["Zr", "16k", 0.0725, 0.2051, 0], ["Ru", "4a", 0, 0, 0.25], ["Sb", "8h", 0.1629, 0.6629, 0]]}}, "notes_on_the_results": {"notes": ["No lower state came from starting with parallel or opposed spins."]}, "run_times": {"relaxation_and_ground_state": ["The learned potential PET-MAD, first guess at the structure, which DFT may not use (16 atoms): 12 s on 4 vCPUs (Intel Xeon).", "r²SCAN single point, 5 runs (16 atoms): from 17 s (160 k-points, light settings) to 1.7 min (160 k-points, spin-polarised, light settings) on 4 vCPUs, summing to 3.4 min.", "r²SCAN single point, 5 runs (16 atoms, 160 k-points, spin-polarised, light settings): 8 to 28 s each on 16 vCPUs, summing to 76 s.", "r²SCAN single point (16 atoms, 160 k-points, spin-polarised, light settings): 3 s on one H100 GPU.", "r²SCAN relaxation (16 atoms, 160 k-points, 5 steps): 11 s on 16 vCPUs (AMD EPYC 9R45).", "r²SCAN single point with band energies (16 atoms, 160 k-points, bands at 82 k-points): 66 s on 4 vCPUs (Intel Xeon 6975P-C).", "r²SCAN single point with density of states (16 atoms, 81 k-points, 648-point k-mesh for the density of states): 63 s on 4 vCPUs (Intel Xeon Platinum 8124M).", "r²SCAN+SOC single point with density of states (16 atoms, 81 k-points, 648-point k-mesh for the density of states): 5 s on one H100 GPU.", "Together these used 46 vCPU-minutes and 8 s of an H100."]}}